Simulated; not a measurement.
{"formula": "Mg2MnBr6", "space_group": "P-31m", "property": "band gap and magnetic moments under pressure", "method": {"name": "r²SCAN+U+rVV10 (U = 1.7 eV on Mn), from cells of slightly less and more volume with the shape and atoms relaxed, at 0 K", "program": "dft", "known_error": "In our tests of r²SCAN on nine mostly stiff crystals without moments, the gap's dE/d ln V was on average 1.0 eV from the measured one and its dE/dP 7 meV per GPa, though a soft crystal's error per GPa can be many times that, and those tests say nothing of a magnet's slopes."}, "notes": ["Its molecules, chains or layers are only weakly bound to one another, so the modulus, and any slope per GPa, is rough.", "The remaining notes are on the crystal's structure and ground state.", "In our tests on five chlorides and bromides, the gap in r²SCAN with a U was up to 1.5 eV too narrow.", "r²SCAN+U+rVV10 can choose the wrong magnetic order, or give one to a crystal that really has none."], "caution": "Some of these results are doubtful; see the notes after them.", "values": {"gap_slope_with_pressure_meV_per_GPa": -49.9, "gap_slope_with_log_volume_eV": 0.94, "least_direct_gap_slope_with_log_volume_eV": 0.92, "log_moment_slope_with_log_volume": 0.01, "hydrostatic_bulk_modulus_GPa": 18.8}, "structure": {"cell": {"a": 6.649, "c": 6.258}, "sites": [["Mg", "2c", "1/3", "2/3", 0], ["Mn", "1a", 0, 0, 0], ["Br", "6k", 0.336, 0, 0.2406]], "relaxed_in": "r²SCAN+U+rVV10 (U = 1.7 eV on Mn)", "starting_structure": "a calculated one from the Alexandria database"}, "ground_state": {"method": "r²SCAN+U+rVV10", "program": "dft", "energy_above_hull_meV_per_atom": 0, "band_gap_eV": 4.29, "magnetic_order": "antiferromagnetic"}, "notes_on_the_results": {"notes": ["With 2% less and more volume (steps of 0.02 in ln V), and the shape and atoms relaxed, in the same magnetic order, the pressure changes by +0.41 and −0.34 GPa, which is a bulk modulus of 18.8 GPa. Each 1% of volume changes a by 0.16% and c by 0.67%.", "The r²SCAN+U+rVV10 gap changes by −20 meV when squeezed and by +18 meV when stretched, so dE/d ln V is 0.94 eV and dE/dP is −49.9 meV per GPa.", "The gap stays direct, so the least direct gap has nearly the same slope.", "The integral of the spin density's size, which is 0.56 μB per atom, changes by −0.03% when squeezed and by +0.02% when stretched, so d ln m/d ln V is 0.01.", "A slope of under 1 eV in the volume is within the method's error, so even its sign is unsure."]}, "run_times": {"this_property": ["r²SCAN+U+rVV10 relaxation in a fixed cell, 5 runs (18 atoms, 108 k-points, spin-polarised): from 7 s (2 steps) to 18 s (3 steps) on 16 vCPUs, summing to 58 s.", "r²SCAN+U+rVV10 single point with band energies, 3 runs (18 atoms, 108 k-points, bands at 18 k-points, spin-polarised): 9 to 16 s each on 16 vCPUs (Intel Xeon), summing to 35 s.", "Together these used 25 vCPU-minutes."]}}